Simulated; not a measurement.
{"formula": "YAu2Sn", "space_group": "Fm-3m", "property": "orbital make-up of the electronic states", "method": {"name": "r²SCAN, with Löwdin's projections of the states", "program": "our DFT code", "known_error": "In our tests on 61 crystals, our DFT code and VASP agreed within 0.05 eV on a centre and 1 point on a share nine times in ten, but another choice of orbitals often changes a share by 10 to 60% of itself, and typically moves a centre by 0.1 eV, or by 0.3 for an early metal's d and 0.7 for a metal's p."}, "notes": ["Our DFT code projects the states on free atoms' orbitals, made orthogonal by Löwdin's method, and our own script averages over energy, so counts and shares are approximate.", "A shell's centre is the mean energy of the middle 80% of its filled states, over all its element's atoms, and its marks are the means around their 10% and 90% points. Its count includes its share of the bonds, so a formally empty shell has one too.", "Energies are from the Fermi level, and states are counted down to −12 eV, or −17 for Y 4d, Sn 5s and Sn 5p. A shell may have gaps between its marks, so its centre is a mean and needn't be a level. Weight in a distant band can pull a mark far out, and the centre too.", "Densities of states are of both spins, and are converged to about 5%, except beside narrow peaks and in dips. Those at the Fermi level are averaged over about 0.1 eV, so beside a steep edge they take in its tail.", "The rest of the states lies in shells that aren't named, such as most elements' outer s, or in no orbital, as between the atoms. Most metals' empty p shells aren't projected on, so their neighbours' counts and shares take in part of that weight.", "The d shell of Y is wide enough to take in part of the neighbours' states, so its weight in the filled states and at the Fermi level can be too high.", "These states are calculated without spin–orbit coupling, which would split Au 5d and Sn 5p."], "structure": {"cell": {"a": 6.999}, "sites": [["Y", "4a", 0, 0, 0], ["Au", "8c", 0.25, 0.25, 0.25], ["Sn", "4b", 0.5, 0.5, 0.5]], "relaxed_in": "r²SCAN", "starting_structure": "a calculated one from the Materials Project"}, "values": {"filled_shells": {"Y 4d": {"electrons_per_atom": 2.2, "centre_eV": -3.25, "lower_mark_eV": -7.0, "upper_mark_eV": -0.5}, "Au 5d": {"electrons_per_atom": 9.6, "centre_eV": -5.03, "lower_mark_eV": -6.0, "upper_mark_eV": -3.8}, "Sn 5s": {"electrons_per_atom": 1.6, "centre_eV": -7.58, "lower_mark_eV": -9.6, "upper_mark_eV": -2.0}, "Sn 5p": {"electrons_per_atom": 3.0, "centre_eV": -3.56, "lower_mark_eV": -6.5, "upper_mark_eV": -0.8}}, "states_at_the_fermi_level_per_eV_per_atom": 0.31, "mean_states_per_eV_per_atom_in_ranges_from_the_fermi_level": {"−1.5 to 0 eV": 0.37, "−0.3 to 0 eV": 0.31, "0 to 0.3 eV": 0.36, "0 to 1.5 eV": 0.37}, "shares_at_the_fermi_level_percent": {"Y 4d": 34, "Sn 5p": 25, "Au 5d": 8, "Sn 5s": 6, "the rest": 27}, "states_at_the_fermi_level_per_eV_per_atom_of_its_element": {"Y 4d": 0.42, "Au 5d": 0.05, "Sn 5s": 0.079, "Sn 5p": 0.31}}, "ground_state": {"method": "r²SCAN", "program": "our DFT code", "energy_above_hull_meV_per_atom": 55, "magnetic_order": "none"}, "notes_on_the_results": {"notes": ["Within 1.5 eV of the Fermi level the density of states, per eV and atom and averaged over about 0.1 eV, is highest (0.56) at +1.20 eV. Within 1.5 eV of the Fermi level it is lowest (0.16) at +0.80 eV."]}, "run_times": {"this_property": ["Our DFT code, r²SCAN single point with density of states (4 atoms, 9×9×9 k-mesh, 16×16×16 k-mesh for the density of states): 12 s on 4 vCPUs (AMD EPYC)."]}}